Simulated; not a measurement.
{"formula": "C2H8NO5P", "space_group": "P2_1/c", "property": "orbital make-up of the electronic states", "method": {"name": "r²SCAN+rVV10, with Löwdin's projections of the states", "program": "our DFT code", "known_error": "In our tests on 61 crystals, our DFT code and VASP agreed within 0.05 eV on a centre and 1 point on a share nine times in ten, but another choice of orbitals often changes a share by 10 to 60% of itself, and typically moves a centre by 0.1 eV, or by 0.3 for an early metal's d and 0.7 for a metal's p."}, "notes": ["Our DFT code projects the states on free atoms' orbitals, made orthogonal by Löwdin's method, and our own script averages over energy, so counts and shares are approximate.", "A shell's centre is the mean energy of the middle 80% of its filled states, over all its element's atoms, and its marks are the means around their 10% and 90% points. Its count includes its share of the bonds, so a formally empty shell has one too.", "What a shell has below the lowest energy that is counted, as in the 2s bands of N, O and F, is left out, so its count can be short.", "Energies are from the valence-band top, and states are counted down to −12 eV. A shell may have gaps between its marks, so its centre is a mean and needn't be a level. Weight in a distant band can pull a mark far out, and the centre too.", "The shares of the highest filled and the lowest empty state are means over any states that are degenerate with them. Those within 0.3 eV can differ, since a flatter band nearby can outweigh that state.", "The rest of the states lies in shells that aren't named, such as most elements' outer s, or in no orbital, as between the atoms.", "The remaining notes are on the crystal's structure and ground state.", "In a crystal of molecules, the gap in r²SCAN+rVV10 was typically 35 to 45% narrower than by G₀W₀ in our tests."], "values": {"filled_shells": {"C 2p": {"electrons_per_atom": 2.5, "centre_eV": -4.46, "lower_mark_eV": -7.2, "upper_mark_eV": -1.1}, "H 1s": {"electrons_per_atom": 0.5, "centre_eV": -6.19, "lower_mark_eV": -8.6, "upper_mark_eV": -3.1}, "P 3p": {"electrons_per_atom": 1.3, "centre_eV": -4.84, "lower_mark_eV": -7.9, "upper_mark_eV": -2.4}, "O 2p": {"electrons_per_atom": 4.9, "centre_eV": -2.73, "lower_mark_eV": -7.2, "upper_mark_eV": -0.4}, "N 2p": {"electrons_per_atom": 4.2, "centre_eV": -6.61, "lower_mark_eV": -7.3, "upper_mark_eV": -4.4}}, "shares_within_0.3_eV_of_the_valence_band_top_percent": {"O 2p": 87, "C 2p": 9, "N 2p": 1, "H 1s": 1, "the rest": 2}, "shares_within_0.3_eV_of_the_conduction_band_bottom_percent": {"C 2p": 46, "O 2p": 32, "H 1s": 7, "P 3p": 3, "the rest": 12}, "shares_of_the_highest_filled_state_percent": {"O 2p": 86, "C 2p": 9, "N 2p": 2, "H 1s": 1, "the rest": 2}, "shares_of_the_lowest_empty_state_percent": {"C 2p": 44, "O 2p": 31, "H 1s": 8, "P 3p": 2, "N 2p": 1, "the rest": 15}}, "structure": {"cell": {"a": 7.041, "b": 9.86, "c": 8.816, "beta": 100.4}, "sites": [["C", "4e", 0.1562, 0.1747, 0.4746], ["C", "4e", 0.1802, 0.1854, 0.0413], ["H", "4e", 0.0318, 0.5592, 0.1534], ["H", "4e", 0.0485, 0.1514, 0.0783], ["H", "4e", 0.1793, 0.6491, 0.7697], ["H", "4e", 0.2885, 0.7422, 0.4042], ["H", "4e", 0.3005, 0.1837, 0.1386], ["H", "4e", 0.3006, 0.5854, 0.93], ["H", "4e", 0.4242, 0.6583, 0.8092], ["H", "4e", 0.4587, 0.5969, 0.5823], ["P", "4e", 0.2293, 0.0645, 0.8976], ["O", "4e", 0.0228, 0.6484, 0.0942], ["O", "4e", 0.0644, 0.0655, 0.7631], ["O", "4e", 0.273, 0.5714, 0.4773], ["O", "4e", 0.2914, 0.0962, 0.4786], ["O", "4e", 0.4164, 0.1199, 0.8424], ["N", "4e", 0.2997, 0.6645, 0.8535]], "relaxed_in": "r²SCAN+rVV10", "starting_structure": "a measured one from the Crystallography Open Database"}, "ground_state": {"method": "r²SCAN+rVV10", "program": "our DFT code", "energy_above_hull_meV_per_atom": 91, "magnetic_order": "none"}, "notes_on_the_results": {"notes": ["The remaining notes are on the crystal's structure and ground state.", "Its volume ends 6% smaller than in the measured structure from which it began. The calculation leaves out thermal and zero-point expansion."]}, "run_times": {"this_property": ["Our DFT code, r²SCAN+rVV10 single point with density of states (68 atoms, 36 k-points, 336-point k-mesh for the density of states): 1.9 min on 16 vCPUs (AMD EPYC)."]}}